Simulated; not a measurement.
{"formula": "HfNi3", "space_group": "P6_3/mmc", "property": "relaxed structure and formation energy", "method": {"name": "r²SCAN", "program": "dft", "known_error": "On alloys and other crystals with few anions or none in our tests, it missed measured formation enthalpies by 0.05 eV per atom and volumes by 1.5% on average. Its competing phases and elements may have used any of our builds. Put on one zero, their energies agreed within 0.13 meV per atom in nine of ten, but about one magnetic run in fifty ended in another state."}, "notes": ["A learned potential took the relaxation's first steps, and DFT finished it. No distortion of lower symmetry was looked for, except any that an order of spins or orbitals brings, so the crystal may be unstable against one.", "The values with spin–orbit coupling rest on a further run, with no atom moved. All the others leave it out.", "The hull is built from a list of measured and predicted phases of these elements, in the same method. Most of those were relaxed by a learned potential and then loosely by DFT, which in a few left the potential's cell as it was.", "In our tests the cohesive energies of 22 transition metals missed by 0.4 eV per atom on average, and a compound carries its elements' errors in proportion.", "The states at the Fermi level are averaged over about 0.1 eV.", "A crystal with this formula and space group has been made, but this one began from another, predicted structure, and needn't have the same arrangement of atoms.", "The formation energy is relative to hcp Hf and ferromagnetic fcc Ni.", "The relaxed crystal is itself among the listed phases, one from the Materials Project."], "values": {"formation_energy_eV_per_atom": -0.49, "energy_above_hull_meV_per_atom": 11, "cohesive_energy_eV_per_atom": 5.57, "band_gap_eV": 0.0, "states_at_fermi_level_per_eV_per_atom": 0.27, "unenhanced_sommerfeld_coefficient_mJ_per_K2_per_mol_of_atoms": 0.64, "density_g_per_cm3": 11.7, "volume_Å3_per_atom": 12.58, "magnetic_order": "none", "formation_energy_with_spin_orbit_eV_per_atom": -0.496, "band_gap_with_spin_orbit_eV": 0.0, "states_at_fermi_level_with_spin_orbit_per_eV_per_atom": 0.26, "dimensions_of_bonding": 3, "is_polar": false, "nearest_neighbours_Å": {"Ni–Ni": 2.45, "Hf–Ni": 2.62}, "neighbours": {"Hf": "12 Ni (6 at 2.62 and 6 at 2.66 Å) [anticuboctahedron]", "Ni": "8 Ni (2 at 2.45, 4 at 2.55 and 2 at 2.78 Å) and 4 Hf (2 at 2.62 and 2 at 2.66 Å) [anticuboctahedron]"}, "shortest_distances_of_other_pairs_Å": {"Hf–Hf": 3.69}, "lowest_mixture_of_other_formulas": [{"formula": "Hf8Ni21", "space_group": "P-1", "share_of_atoms": 0.518, "formation_energy_eV_per_atom": -0.456, "structure_is_from": "the Materials Project"}, {"formula": "Hf2Ni7", "space_group": "C2/m", "share_of_atoms": 0.482, "formation_energy_eV_per_atom": -0.429, "structure_is_from": "the Materials Project"}], "energy_above_that_mixture_meV_per_atom": -47}, "structure": {"cell": {"a": 5.234, "c": 4.244}, "sites": [["Hf", "2c", "1/3", "2/3", 0.25], ["Ni", "6h", 0.8438, 0.6876, 0.25]], "relaxed_in": "r²SCAN", "before_relaxation": {"source": "a calculated one from the Materials Project", "space_group": "P6_3/mmc", "cell": {"a": 5.266, "c": 4.291}, "sites": [["Hf", "2c", "1/3", "2/3", 0.25], ["Ni", "6h", 0.8428, 0.6856, 0.25]]}}, "notes_on_the_results": {"notes": ["The crystal lies 11 meV per atom above another structure of this formula, in space group P6_3/mmc too but with its atoms arranged differently. That structure has a formation energy of −0.501 eV per atom and 12.6 Å³ per atom, and is listed with 16 atoms in its primitive cell. On its own mesh of k-points, that structure's gap is zero in r²SCAN.", "No lower state came from starting with parallel spins.", "Its electrons could fill whole bands, but these overlap the next by at least 0.98 eV."]}, "run_times": {"relaxation_and_ground_state": ["The learned potential PET-OMat, first guess at the structure, which DFT may not use (8 atoms): 7 s on 4 vCPUs (AMD EPYC).", "r²SCAN single point, 5 runs (8 atoms): from 5 s (441 k-points, light settings) to 17 s (441 k-points, spin-polarised, light settings) on 4 vCPUs, summing to 57 s.", "r²SCAN relaxation (8 atoms, 441 k-points, 5 steps): 20 s on 4 vCPUs (Intel Xeon).", "r²SCAN single point with band energies (8 atoms, 576 k-points, bands at 209 k-points): 30 s on 4 vCPUs (Intel Xeon).", "r²SCAN single point with density of states (8 atoms, 252 k-points, 2,016-point k-mesh for the density of states): 19 s on 4 vCPUs (Intel Xeon).", "r²SCAN+SOC single point with density of states (8 atoms, 252 k-points, 2,016-point k-mesh for the density of states): 35 s on 16 vCPUs (Intel Xeon).", "Together these used 18 vCPU-minutes."]}}